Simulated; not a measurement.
{"formula": "AcFe2I8", "space_group": "Cm", "property": "magnetic ordering temperature, exchange couplings and magnons", "method": {"name": "r²SCAN+U+rVV10 (U = 2.5 eV on Fe) fit to collinear orders' energies, with a classical Monte Carlo", "program": "The DFT code and UppASD 6.0.2", "known_error": "On oxides and fluorides with a U it was mostly too low, and came within a quarter of the measured ordering temperature for 7 of 9 in our first test but only 1 of 11 in a second, where it gave 0.1 to 2 times the measured one, and it was far too high for a ferromagnetic iodide."}, "notes": ["The couplings are from the energies of collinear orders, with the relaxed crystal held. 19 runs were made, in cells of up to 44 atoms. The k-meshes have 12 to 24 points.", "The magnons are from linear spin-wave theory without anisotropy.", "The Curie–Weiss temperature is much rougher than an ordering temperature, and can have the wrong sign where couplings compete.", "A coupling's neighbours are the number of such pairs that an atom of its first site has, on average.", "With a U the couplings and magnons may still be too strong. Classical spins order too low, which can hide that in the temperature.", "An element's sites are numbered as they come in the structure.", "The values leave out spin–orbit coupling.", "The remaining notes are on the crystal's structure and ground state.", "In our tests on five chlorides and bromides, the gap in r²SCAN with a U was up to 1.5 eV too narrow.", "With spin–orbit coupling a gap in r²SCAN+U+rVV10 is usually too narrow, so it needn't be nearer the real one than the gap without.", "r²SCAN+U+rVV10 can choose the wrong magnetic order, or give one to a crystal that really has none.", "With a U, an order of the d orbitals can distort a crystal far more than it really does."], "caution": "The crystal's structure or ground state is in some doubt; see the notes after the results.", "structure": {"cell": {"a": 15.33, "b": 8.598, "c": 7.203, "beta": 93.9}, "sites": [["Fe", "2a", 0, 0, 0], ["Fe", "2a", 0.3636, 0, 0.2633], ["Ac", "2a", 0.1781, 0, 0.6505], ["I", "2a", 0.004, 0, 0.3737], ["I", "2a", 0.3683, 0, 0.9052], ["I", "2a", 0.5175, 0, 0.4012], ["I", "2a", 0.8415, 0, 0.8625], ["I", "4b", 0.094, 0.2531, 0.9085], ["I", "4b", 0.2783, 0.242, 0.3698]], "relaxed_in": "r²SCAN+U+rVV10 (U = 2.5 eV on Fe)", "starting_structure": "a calculated one from the Alexandria database"}, "values": {"neel_temperature_K": 24, "mean_field_temperature_K": 39, "curie_weiss_temperature_K": -48, "model_keeps_the_order": true, "magnon_bandwidth_meV": 5.2, "fastest_magnon_speed_km_per_s": 2.6, "slowest_magnon_speed_km_per_s": 1.8, "mean_spins_with_what_they_induce_μB": {"Fe2": 5.0, "Fe1": 4.0}, "chief_couplings": [{"pair": "Fe2–Fe1", "distance_Å": 5.2, "neighbours": 2, "spins": "opposed", "J_meV": -0.7}, {"pair": "Fe2–Fe1", "distance_Å": 5.76, "neighbours": 1, "spins": "parallel", "J_meV": -0.37}, {"pair": "Fe2–Fe1", "distance_Å": 7.04, "neighbours": 2, "spins": "opposed", "J_meV": -3.57}, {"pair": "Fe2–Fe2", "distance_Å": 7.2, "neighbours": 2, "spins": "parallel", "J_meV": 0.51}, {"pair": "Fe2–Fe2", "distance_Å": 8.6, "neighbours": 2, "spins": "parallel", "J_meV": -1.21}, {"pair": "Fe2–Fe2", "distance_Å": 8.79, "neighbours": 4, "spins": "opposed", "J_meV": -1.03}, {"pair": "Fe1–Fe1", "distance_Å": 8.79, "neighbours": 4, "spins": "opposed", "J_meV": -0.21}]}, "ground_state": {"method": "r²SCAN+U+rVV10", "program": "dft", "energy_above_hull_meV_per_atom": 129, "magnetic_order": "antiferromagnetic"}, "notes_on_the_results": {"notes": ["They are fitted to E = −Σ J e·e over pairs of unit vectors, so a positive J favours parallel spins. There are 10 couplings, out to 8.8 Å, which take in those of longer bonds. Of the couplings, 3 are too small to tell from none, and taken as none. The fit misses the energies by 0.08 meV per spin, where those energies span 11 meV per spin.", "All of one atom's couplings add up to: Fe2 +10.9, Fe1 +9.02 meV. In such a sum each counts as positive where it favours this order. In the model, parallel spins lie 11 meV per spin above this order, with the structure held.", "In the model this order is stable against every small turn, so no spiral, canting or other order lies lower.", "With the same couplings, quantum spins that all had one S would have mean-field and Curie–Weiss temperatures (S + 1)/S times as large as these classical ones. But the model's moments differ in size, and if the real spins do too, no such factor holds.", "The remaining notes are on the crystal's structure and ground state.", "The crystal's relaxation began in space group C2/m with 11 atoms in the primitive cell, and didn't keep that symmetry.", "The ground state's band edges weren't searched for again with spin–orbit coupling, so its gap with that may be too wide."]}, "run_times": {"this_property": ["r²SCAN+U+rVV10 single point, 18 runs (spin-polarised): from 72 s (22 atoms, 24 k-points) to 51 min (44 atoms, 12 k-points) on 16 vCPUs, summing to 3.2 h.", "r²SCAN+U+rVV10 single point (44 atoms, 16 k-points, spin-polarised): 5.4 min on 32 vCPUs (AMD EPYC).", "UppASD, classical Heisenberg Monte Carlo temperature scan with the model's ground state and spin waves (4 spins and 22 couplings per cell, supercells of some thousands of spins): 14 s on 16 vCPUs (Intel Xeon).", "Together these used 54 vCPU-hours."]}}